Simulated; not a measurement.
{"formula": "TlReCl6", "space_group": "R-3", "property": "magnetic ordering temperature, exchange couplings and magnons", "method": {"name": "r²SCAN linear response, with a classical Monte Carlo", "program": "The DFT code and UppASD 6.0.2"}, "notes": ["These values belong to the calculated collinear order, which may well not be the real one, and another order would have others.", "The spins are turned slightly, with all the electrons free to relax, and the energy is mapped on E = −Σ J e·e over pairs of unit vectors, so a positive J favours parallel spins.", "The Curie–Weiss temperature is much rougher than an ordering temperature, and can have the wrong sign where couplings compete.", "A coupling's neighbours are the number of such pairs that an atom of its first site has, on average.", "The values leave out spin–orbit coupling.", "The remaining notes are on the crystal's structure and ground state.", "Without a U, r²SCAN+rVV10 can turn an insulating oxide or halide with moments into a metal.", "The magnetic orders were compared without spin–orbit coupling, which is strong on Re, and can change which is lowest.", "r²SCAN+rVV10 can give a metal moments that are too large, or that the real one lacks, and can choose the wrong order."], "caution": "Some of these results are doubtful; see the notes after them.", "values": {"curie_temperature_K": 234, "mean_field_temperature_K": 312, "curie_weiss_temperature_K": 312, "model_keeps_the_order": true, "magnon_bandwidth_meV": 162, "spin_wave_stiffness_meV_Å2": 489, "exchange_stiffness_pJ_per_m": 2.0, "mean_spins_with_what_they_induce_μB": {"Re": 2.0}, "chief_couplings": [{"pair": "Re–Re", "distance_Å": 5.94, "neighbours": 6, "J_meV": 11.4}, {"pair": "Re–Re", "distance_Å": 7.61, "neighbours": 6, "J_meV": 0.38}, {"pair": "Re–Re", "distance_Å": 8.22, "neighbours": 2, "J_meV": 6.3}]}, "structure": {"cell": {"a": 9.135, "c": 8.219}, "sites": [["Tl", "3a", 0, 0, 0], ["Re", "3b", 0, 0, 0.5], ["Cl", "18f", 0.0529, 0.2267, 0.6649]], "relaxed_in": "r²SCAN+rVV10", "starting_structure": "a calculated one, made by putting other elements into a structure from the Materials Project or the Crystallography Open Database and relaxing it with the learned potential PET-OMat"}, "ground_state": {"method": "r²SCAN+rVV10", "program": "dft", "energy_above_hull_meV_per_atom": 9, "magnetic_order": "ferromagnetic"}, "notes_on_the_results": {"notes": ["An oxide or a halide without a gap is often a false metal, whose couplings can be far from the real crystal's.", "In this calculation it is a metal.", "All of one atom's couplings add up to: Re +80.5 meV. The model fades them out between 12 and 24 Å, and each sum is of the faded ones, though the chief couplings are given whole.", "In the model this order is stable against every small turn, so no spiral, canting or other order lies lower.", "The magnons are from linear spin-wave theory without anisotropy. Their stiffness is the geometric mean of three principal values that run from 430 to 630 meV Å². The higher magnons would be broadened by the electrons' spin flips.", "The response is on a k-mesh of 540 points, with a smearing of 0.1 eV.", "A metal's distant couplings converge slowly. In our test on 142 metals of up to 16 atoms, by the force theorem, a k-mesh 1.5 times as fine, with the couplings faded out by 36 Å, changed the mean-field temperature by a median 1%. It changed those stiffnesses and magnon speeds that we would give as values by a median 3%, and one in ten by over 14%, and it reversed the order's stability against small turns in 9 of the metals.", "The remaining notes are on the crystal's structure and ground state.", "The crystal's strongest bonds, judged by their lengths, formed chains before its relaxation, and now form a three-dimensional network.", "The Re ions lie on a symmetry axis and, by a rough count from the net moment, may have their d level partly filled. Uniform strains that split it led to no clearly lower state, but no run started from a Jahn–Teller distortion that alternates from ion to ion. So r²SCAN+rVV10 could have missed a gap that needs such a distortion, or an order of the orbitals or charges.", "Spin–orbit coupling takes the ground state's density of states at the Fermi level from 0.58 to 0.45 per eV per atom."]}, "run_times": {"this_property": ["r²SCAN single point (8 atoms, 100 k-points, spin-polarised, light settings): 15 s on 4 vCPUs (Intel Xeon).", "r²SCAN single point with exchange couplings (8 atoms, 540 k-points, spin-polarised): 20 min on 4 vCPUs (Intel Xeon).", "UppASD, classical Heisenberg Monte Carlo temperature scan with the model's ground state and spin waves (1 spin and 149 couplings per cell, supercells of some thousands of spins): 2.3 min on 2 vCPUs (AMD EPYC).", "Together these used 87 vCPU-minutes."]}}